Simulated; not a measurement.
{"formula": "CuZn(SeO3)2", "space_group": "P2_1/c", "property": "Bader charges", "method": {"name": "r²SCAN+U (U = 3 eV on Cu), with Bader's analysis of the density", "program": "our DFT code", "known_error": "In our tests on over 100 crystals, our DFT code's and VASP's mean charges of an element differed by 0.01 e in the median, and by about 0.3 e at most, in perchlorates, where our DFT code's match a calculation with all the electrons."}, "notes": ["A Bader charge is not an oxidation state: in a salt it's usually smaller, and in an alloy it also counts how the atoms share the space.", "Our own script averages the atoms' charges, and gives any maximum of the density on a bond between two like atoms of a non-metal or metalloid to those atoms.", "The remaining notes are on the crystal's structure and ground state.", "In our tests on ten oxides and oxychlorides of divalent Cu, the gap in r²SCAN with a U missed measured ones by 0.4 eV on average, and was from 1.0 too narrow to 0.4 too wide.", "r²SCAN+U can choose the wrong magnetic order, or give one to a crystal that really has none."], "caution": "The crystal's structure or ground state is in some doubt; see the notes after the results.", "values": {"mean_charges_e": {"Cu": 1.28, "Zn": 1.4, "Se": 2.09, "O": -1.14}, "mean_basin_volumes_Å3": {"Cu": 9.6, "Zn": 9.5, "Se": 12.3, "O": 12.1}}, "structure": {"cell": {"a": 5.221, "b": 5.94, "c": 9.007, "beta": 123.47}, "sites": [["Cu", "2a", 0, 0, 0], ["Zn", "2d", 0.5, 0, 0.5], ["Se", "4e", 0.2586, 0.0378, 0.7544], ["O", "4e", 0.0658, 0.5734, 0.7406], ["O", "4e", 0.1857, 0.1971, 0.5754], ["O", "4e", 0.4664, 0.7019, 0.5748]], "relaxed_in": "r²SCAN+U (U = 3 eV on Cu)", "starting_structure": "a calculated one from the Alexandria database"}, "ground_state": {"method": "r²SCAN+U", "program": "our DFT code", "energy_above_hull_meV_per_atom": 38, "magnetic_order": "ferromagnetic", "kind_of_order_is_decided_in_this_method": false}, "notes_on_the_results": {"notes": ["The remaining notes are on the crystal's structure and ground state.", "The magnetic order is undecided, since the lowest states are too close to rank with confidence.", "The gap depends on the order: in r²SCAN+U and on the same k-points, another state, with opposed spins and no net moment, has a gap that is 0.07 eV wider."]}, "run_times": {"this_property": ["Our DFT code, r²SCAN+U single point with Bader charges (20 atoms, 160 k-points, spin-polarised): 43 s on 16 vCPUs (AMD EPYC)."]}}